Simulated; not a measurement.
{"formula": "PdTiS2", "space_group": "R-3m", "property": "band gap", "method": {"name": "HSE06, without phonons or spin–orbit coupling", "program": "dft", "known_error": "In our tests HSE06 closed several narrow gaps, of up to 0.3 eV, and an optical one of 0.75 eV. A zero can also be false where the real crystal has a lower symmetry."}, "notes": ["The calculation keeps the crystal's symmetry, so it could miss a gap that needs orbitals or charges to order, or atoms to pair."], "values": {"band_gap_eV": 0.0}, "structure": {"cell": {"a": 3.375, "c": 22.262}, "sites": [["Pd", "3a", 0, 0, 0], ["Ti", "3b", 0, 0, 0.5], ["S", "6c", 0, 0, 0.1024]], "relaxed_in": "r²SCAN", "starting_structure": "a calculated one from the Alexandria database"}, "ground_state": {"method": "r²SCAN", "program": "dft", "energy_above_hull_meV_per_atom": 103, "band_gap_eV": 0.0, "magnetic_order": "none"}, "run_times": {"this_property": ["HSE06 single point with band energies (4 atoms, 256 k-points, bands at 4 k-points): 22 s on 16 vCPUs (Intel Xeon).", "HSE06 single point (4 atoms, 256 k-points): 16 s on 16 vCPUs (Intel Xeon).", "Together these used 10 vCPU-minutes."]}}